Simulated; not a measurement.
{"formula": "LaMnO3", "space_group": "C2/c", "property": "magnetic moments under pressure", "method": {"name": "r²SCAN+U (U = 1.7 eV on Mn), from cells of slightly less and more volume with the shape and atoms relaxed, at 0 K", "program": "dft", "known_error": "In our tests of r²SCAN on three strongly magnetic metals, the net moment's fall with pressure was within 12% of the measured one in two of them, but three times too small in YFe₂, and in 29 crystals whose d ln m/d ln V was 1 or more, another meta-GGA found no magnetic order in half, and typically differed by a factor of two in the rest."}, "notes": ["The remaining notes are on the crystal's structure and ground state.", "r²SCAN+U can choose the wrong magnetic order, or give one to a crystal that really has none."], "caution": "Some of these results are doubtful; see the notes after them.", "structure": {"cell": {"a": 9.54, "b": 5.587, "c": 5.522, "beta": 124.75}, "sites": [["La", "4e", 0, 0.2429, 0.25], ["Mn", "4c", 0.25, 0.25, 0], ["O", "4e", 0, 0.672, 0.25], ["O", "8f", 0.2072, 0.0016, 0.697]], "relaxed_in": "r²SCAN+U (U = 1.7 eV on Mn)", "starting_structure": "a calculated one from the Open Quantum Materials Database"}, "values": {"log_moment_slope_with_log_volume": 0.25, "hydrostatic_bulk_modulus_GPa": 170}, "measured": ["Measured on LaMnO3 (orthorhombic perovskite, Pnma): bulk modulus 100 GPa (300 K, synchrotron powder XRD in diamond anvil cell).", "Measured on LaMnO3 (Pnma): bulk modulus 108 GPa."], "ground_state": {"method": "r²SCAN+U", "program": "dft", "energy_above_hull_meV_per_atom": 0, "magnetic_order": "ferromagnetic"}, "notes_on_the_results": {"notes": ["With 2% less and more volume (steps of 0.02 in ln V), and the shape and atoms relaxed, in the same magnetic order, the pressure changes by +3.57 and −3.22 GPa, which is a bulk modulus of 170 GPa. Each 1% of volume changes a by 0.35%, b by 0.25% and c by 0.35%, and the angles too.", "The integral of the spin density's size, which is 0.86 μB per atom, changes by −0.49% when squeezed and by +0.51% when stretched, so d ln m/d ln V is 0.25. The net moment doesn't change.", "Its elastic constants didn't settle whether the structure is mechanically stable, and these results are for it with its symmetry kept.", "The remaining notes are on the crystal's structure and ground state.", "The crystal comes out as a metal with its U, which suits insulators: a U favours moments, and an order of charges or orbitals that would open a gap can be missed.", "r²SCAN+U can leave a compound of trivalent Mn without a gap, and in another magnetic order, where the real one is an insulating antiferromagnet.", "The search for its ground state included starts in which octahedra of Mn had been given a Jahn–Teller distortion, and the lowest state came from those. Other distortions weren't searched for, so the crystal may be unstable against one.", "Its competing phases had fewer starts in their searches, so one with Mn may have a lower state too, which would raise the energy above the hull."]}, "run_times": {"this_property": ["r²SCAN+U relaxation in a fixed cell, 9 runs (10 atoms, 9×9×9 k-mesh, spin-polarised): from 50 s to 2.0 min (both of those: 4 steps) on 16 vCPUs (Intel Xeon), summing to 12 min."]}}